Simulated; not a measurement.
{"formula": "Cu2MgSnS4", "space_group": "I-42m", "property": "electronic permittivity and Born charges", "method": {"name": "HSE06 perturbation theory, with the ions held, on the structure from r²SCAN", "program": "dft", "known_error": "In our tests of HSE06 on 19 crystals without moments, the electronic permittivity was typically 2% from the measured one, and at worst 35% too low."}, "notes": ["The indices and the reflectance, at normal incidence, hold well below the gap and above the vibrations, and the polarisability is by Clausius and Mossotti's relation. A single permittivity is a mean over directions, and the single index and the reflectance follow from the mean electronic permittivity. The principal indices are listed lowest first, and the birefringence is their spread.", "Tensors have x along a and y in the plane of a and b, and a Born tensor is that of the atom at its site's listed position, with a row for each direction of the field.", "The structure's stability wasn't tested in HSE06.", "The values leave out spin–orbit coupling.", "The remaining notes are on the crystal's structure and ground state.", "r²SCAN puts Cu's and Ag's filled d levels too high, so such a compound's gap is typically 0.6 to 1.1 eV too narrow, and can close."], "caution": "Some of these results are doubtful; see the notes after them.", "structure": {"cell": {"a": 5.523, "c": 10.813}, "sites": [["Cu", "4d", 0, 0.5, 0.25], ["Mg", "2a", 0, 0, 0], ["Sn", "2b", 0, 0, 0.5], ["S", "8i", 0.2484, 0.2484, 0.3641]], "relaxed_in": "r²SCAN", "starting_structure": "a calculated one, made by putting other elements into a structure from the Materials Project or the Crystallography Open Database and relaxing it with the learned potential PET-OMat"}, "values": {"electronic_permittivity": 6.25, "refractive_index": 2.5, "principal_refractive_indices": [2.456, 2.456, 2.586], "birefringence": 0.13, "reflectance_below_the_gap": 0.184, "electronic_polarisability_Å3_per_formula_unit": 25.1, "electronic_permittivity_tensor": [[6.03, 0, 0], [0, 6.03, 0], [0, 0, 6.69]], "born_charges_e": [{"site": "Cu", "mean": 0.76, "tensor": [[0.79, -0.13, 0], [0.13, 0.79, 0], [0, 0, 0.7]]}, {"site": "Mg", "mean": 2.03, "tensor": [[2.23, 0, 0], [0, 2.23, 0], [0, 0, 1.63]]}, {"site": "Sn", "mean": 3.11, "tensor": [[2.94, 0, 0], [0, 2.94, 0], [0, 0, 3.45]]}, {"site": "S", "mean": -1.66, "tensor": [[-1.69, -0.45, -0.05], [-0.45, -1.69, -0.05], [0.23, 0.23, -1.62]]}]}, "ground_state": {"method": "r²SCAN", "program": "dft", "energy_above_hull_meV_per_atom": 19, "magnetic_order": "none"}, "notes_on_the_results": {"notes": ["Where the gap without exact exchange is narrow or closed, as it is here, HSE06's electronic permittivity can be far off."]}, "run_times": {"this_property": ["HSE06 single point (8 atoms, 75 k-points): 15 s on 16 vCPUs (AMD EPYC).", "HSE06 DFPT permittivity and Born charges with their ground state (8 atoms, 75 k-points, 672-point k-mesh for the field's response in a reduced basis, 3×3×3 k-mesh for the exact exchange in that response): 35 min on 32 vCPUs (Intel Xeon).", "Together these used 19 vCPU-hours."]}}